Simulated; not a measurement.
{"formula": "SrMgVF6", "space_group": "P-31c", "property": "magnetic ordering temperature, exchange couplings and magnons", "method": {"name": "r²SCAN+U (U = 1 eV on V) fit to collinear orders' energies, with a classical Monte Carlo", "program": "The DFT code and UppASD 6.0.2", "known_error": "On oxides and fluorides with a U it was mostly too low, and came within a quarter of the measured ordering temperature for 7 of 9 in our first test but only 1 of 11 in a second, where it gave 0.1 to 2 times the measured one, and it was far too high for a ferromagnetic iodide."}, "notes": ["These values belong to the calculated collinear order, which may well not be the real one, and another order would have others.", "The couplings are from the energies of collinear orders, with the relaxed crystal held. 10 runs were made, in cells of up to 36 atoms. The k-meshes have 24 to 48 points.", "The model leaves out anisotropy, which can hold a collinear order against a small gain.", "The Curie–Weiss temperature is much rougher than an ordering temperature, and can have the wrong sign where couplings compete.", "A coupling's neighbours are the number of such pairs that an atom of its first site has, on average.", "With the same couplings, quantum spins S would have mean-field and Curie–Weiss temperatures (S + 1)/S times as large as these classical ones.", "With a U the couplings and magnons may still be too strong. Classical spins order too low, which can hide that in the temperature.", "The remaining notes are on the crystal's structure and ground state.", "In our tests on five chlorides and bromides, the gap in r²SCAN with a U was up to 1.5 eV too narrow. We have tested no fluoride, whose gap may be several eV too narrow.", "r²SCAN+U can choose the wrong magnetic order, or give one to a crystal that really has none."], "caution": "Some of these results are doubtful; see the notes after them.", "structure": {"cell": {"a": 5.352, "c": 10.333}, "sites": [["Sr", "2b", 0, 0, 0], ["Mg", "2c", "1/3", "2/3", 0.25], ["V", "2d", "2/3", "1/3", 0.25], ["F", "12i", 0.0136, 0.3672, 0.144]], "relaxed_in": "r²SCAN+U (U = 1 eV on V)", "starting_structure": "a calculated one from the Alexandria database"}, "values": {"curie_temperature_K": null, "mean_field_temperature_K": null, "curie_weiss_temperature_K": -0.88, "model_keeps_the_order": false, "magnon_bandwidth_meV": null, "mean_spins_with_what_they_induce_μB": {"V": 3.0}, "chief_couplings": [{"pair": "V–V", "distance_Å": 5.35, "neighbours": 6, "J_meV": -0.04}, {"pair": "V–V", "distance_Å": 6.02, "neighbours": 6, "J_meV": 0.0}, {"pair": "V–V", "distance_Å": 8.06, "neighbours": 6, "J_meV": 0.0}]}, "ground_state": {"method": "r²SCAN+U", "program": "dft", "energy_above_hull_meV_per_atom": 29, "magnetic_order": "ferromagnetic", "kind_of_order_is_decided_in_this_method": false}, "notes_on_the_results": {"notes": ["They are fitted to E = −Σ J e·e over pairs of unit vectors, so a positive J favours parallel spins. There are 3 couplings, out to 8.1 Å, which take in those of longer bonds. The fit misses the energies by 0.00 meV per spin, where those energies span 0.16 meV per spin. One of the orders lies 0.16 meV per spin below the calculated order.", "All of one atom's couplings add up to: V −0.23 meV.", "Cooled in UppASD, the model ends in a spiral with a period of about 8.0 Å, 0.17 meV per spin below this order. In that state the V–V pairs at 5.35 Å that are parallel in this order have a mean cosine of −0.49, and the V–V pairs at 6.02 Å that are parallel in this order have a mean cosine of −0.05.", "In a classical Monte Carlo (UppASD) the cooled state orders at 0.14 K, against 0.43 K in mean field. Since that state isn't the collinear order that was calculated, neither of its temperatures is given as a value.", "The remaining notes are on the crystal's structure and ground state.", "The magnetic order is undecided, since the lowest states are too close to rank with confidence.", "The gap depends on the order: in r²SCAN+U and on the same k-points, another state, with opposed spins and no net moment, has a gap that is 0.12 eV wider."]}, "run_times": {"this_property": ["r²SCAN+U single point, 2 runs (18 atoms, 48 k-points, spin-polarised): 15 to 22 s each on 4 vCPUs (AMD EPYC).", "r²SCAN+U single point, 8 runs (36 atoms, spin-polarised): from 12 s (48 k-points) to 27 s (24 k-points) on 16 vCPUs (AMD EPYC), summing to 2.1 min.", "UppASD, classical Heisenberg Monte Carlo temperature scan with the model's ground state (2 spins and 18 couplings per cell, supercells of some thousands of spins): 39 s on 16 vCPUs (AMD EPYC).", "Together these used 47 vCPU-minutes."]}}